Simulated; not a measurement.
{"formula": "Sr2ZnSnS5", "space_group": "Cmc2_1", "property": "refractive index and optical absorption", "method": {"name": "r²SCAN by independent particles, moved to HSE06's gap, without excitons, local fields, phonons or spin–orbit coupling", "program": "dft", "known_error": "In our tests on 54 crystals with direct gaps over 1.2 eV, it missed the refractive index measured below the gap by 3% on average, while Abbe numbers were about a quarter too high, and absorption near the edge was often only half the measured."}, "notes": ["The onsets share the error of HSE06's gap. In our tests on 150 semiconductors to which it gave 1 to 4 eV, HSE06 missed the measured gap by 0.3 eV on average, and was up to about 1 eV too narrow in ionic ones."], "caution": "Some of these results are doubtful; see the notes after them.", "structure": {"cell": {"a": 3.918, "b": 17.262, "c": 12.41}, "sites": [["Sr", "4a", 0, 0.1022, 0], ["Sr", "4a", 0, 0.1266, 0.3679], ["Zn", "4a", 0, 0.4403, 0.2404], ["Sn", "4a", 0, 0.215, 0.6543], ["S", "4a", 0, 0.0655, 0.6369], ["S", "4a", 0, 0.278, 0.0125], ["S", "4a", 0, 0.3017, 0.2956], ["S", "4a", 0, 0.3582, 0.6772], ["S", "4a", 0, 0.4983, 0.9002]], "relaxed_in": "r²SCAN", "starting_structure": "a calculated one from the Alexandria database"}, "values": {"refractive_index_at_long_wavelengths": 2.42, "electronic_permittivity": 5.86, "refractive_index_at_589_nm": 2.6, "refractive_index_at_589_nm_by_polarisation": {"along a": 2.63, "along b": 2.63, "along c": 2.55}, "birefringence_at_long_wavelengths": 0.033, "birefringence_at_589_nm": 0.084, "abbe_number": null, "onset_of_direct_absorption_at_1_per_μm_eV": 1.81, "onset_above_band_gap_eV": 0.32, "onset_of_direct_absorption_at_10_per_μm_eV": 3.07, "direct_absorption_at_589_nm_per_μm": 1.7, "efficiency_of_an_ideal_solar_cell_0.5_μm_thick_by_direct_absorption_percent": 23.4}, "ground_state": {"method": "r²SCAN", "program": "dft", "energy_above_hull_meV_per_atom": 44, "magnetic_order": "none"}, "notes_on_the_results": {"notes": ["Every transition is moved up by 0.53 eV, which makes the least direct gap 1.49 eV, as in HSE06. That is also its band gap.", "The transition across r²SCAN's least direct gap, at Γ, is weak: its Kane energy 2|p|²/m is 0.58 eV, as a mean over polarisations (0.00 along a, 0.00 along b and 1.7 along c). The first transition at that point whose mean Kane energy is 1 eV or more lies 2.67 eV higher.", "Direct absorption that is under 1 per μm, but can still matter in a thick piece, begins at the least direct gap of 1.49 eV.", "Some polarisation reaches 1 per μm at 1.52 eV, and at 2.22 eV all of them do, a spread of 0.70 eV. By axis, it is first reached at 2.22 eV along a, 1.97 eV along b and 1.52 eV along c.", "Up to 8 eV, the mean ε₂, smoothed by 0.1 eV, has peaks of 2.5 at 3.6 eV and 11 at 6.5 eV.", "Light of 589 nm lies above the direct gap, so the index there is the real part of a complex one, which we haven't tested and which can change fast with the wavelength. The mean index rises by 0.1364 from 656 to 486 nm, for an Abbe number of 11.8, which doesn't count, since the crystal absorbs at or near those wavelengths.", "Sunlight (AM1.5G) offers 29.4 mA/cm² above the band gap of 1.49 eV, of which a film 500 nm thick on a mirror, with no reflection at its front, absorbs 21.5. With only the radiative loss of a perfect absorber with that gap, a film's efficiency would be 23.4%.", "The remaining notes are on the crystal's structure and ground state.", "At its size, the gap in r²SCAN is typically 20 to 40% too narrow, by our tests, and can be under half the real one."]}, "run_times": {"this_property": ["HSE06 single point with band energies (18 atoms, 60 k-points, bands at 3 k-points): 33 s on 32 vCPUs (AMD EPYC).", "r²SCAN single point with independent-particle optics (18 atoms, 80 k-points, 174 bands, k·p interpolation between the k-points): 2.3 min on 4 vCPUs (AMD EPYC).", "r²SCAN single point with independent-particle optics (18 atoms, 80 k-points, 1 k-point for the optics, 47 empty bands): 53 s on 4 vCPUs (AMD EPYC).", "Together these used 30 vCPU-minutes."]}}